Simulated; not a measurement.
{"formula": "BaMgAgAl2", "space_group": "Imm2", "property": "electric field gradients and quadrupole couplings", "method": {"name": "r²SCAN", "program": "dft", "known_error": "In our tests on 74 crystals, none a known magnet or with a U, 83 quadrupole couplings lay typically 10% from the measured ones, but small ones can be far off, and in four salts with nearly degenerate d orbitals Fe's Mössbauer splittings were mostly 1.6 to 3 times too large."}, "notes": ["The gradients are for atoms at rest. Vzz is the tensor's principal value of largest size. A coupling is the size of eQVzz/h, for the isotope's tabulated quadrupole moment Q (Stone, IAEA, INDC(NDS)-0833, 2021). A site's number counts its element's sites in the structure's order.", "The gradients are those of the magnetic state, whose order, uneven filling of the orbitals or slight distortion can give a site a gradient or an asymmetry that the structure's symmetry forbids. Where it makes a site's atoms differ, the largest is given. An NQR line leaves out the hyperfine field of that order, which would split it."], "caution": "Some of these results are doubtful; see the notes after them.", "structure": {"cell": {"a": 4.551, "b": 4.71, "c": 11.688}, "sites": [["Ba", "2a", 0, 0, 0], ["Mg", "2b", 0, 0.5, 0.2516], ["Ag", "2a", 0, 0, 0.6173], ["Al", "2a", 0, 0, 0.3836], ["Al", "2b", 0, 0.5, 0.7513]], "relaxed_in": "r²SCAN", "starting_structure": "a calculated one from the Alexandria database"}, "values": {"sites": {"Ba": {"Vzz_1e21_V_per_m2": 4.59, "asymmetry": 0.85, "isotope": "137Ba", "quadrupole_coupling_size_MHz": 26.2, "highest_NQR_line_MHz": 14.6}, "Mg": {"Vzz_1e21_V_per_m2": -0.54, "asymmetry": 0.14, "isotope": "25Mg", "quadrupole_coupling_size_MHz": 2.58, "highest_NQR_line_MHz": 0.771}, "Ag": {"Vzz_1e21_V_per_m2": 9.47, "asymmetry": 0.11}, "Al1": {"Vzz_1e21_V_per_m2": 0.57, "asymmetry": 0.6, "Vzz_axis": "along c (towards a neighbouring Ag)", "isotope": "27Al", "quadrupole_coupling_size_MHz": 2.03, "highest_NQR_line_MHz": 0.574}, "Al2": {"Vzz_1e21_V_per_m2": 1.06, "asymmetry": 0.01, "Vzz_axis": "along b", "isotope": "27Al", "quadrupole_coupling_size_MHz": 3.75, "highest_NQR_line_MHz": 1.12}}}, "ground_state": {"method": "r²SCAN", "program": "dft", "energy_above_hull_meV_per_atom": 36, "magnetic_order": "ferromagnetic", "kind_of_order_is_decided_in_this_method": false}, "notes_on_the_results": {"notes": ["By Löwdin's projections, Al1's p orbital along the axis of Vzz holds 0.86 electrons, and the two across it 0.87 each on average; Al2's p orbital along the axis of Vzz holds 0.90 electrons, and the two across it 0.83 each on average. These counts move charge from anions to cations, so they compare only between sites with like neighbours, and to about 0.03 electron. In our tests an imbalance of under 0.2 electron followed the gradient poorly.", "At Ba, Mg and Ag, a coarser mesh of k-points may change the gradient by up to a quarter, or by 0.04 × 10²¹ V/m² where it is small.", "Where the asymmetry is near 1, Vzz's sign and axis say little.", "The remaining notes are on the crystal's structure and ground state.", "The magnetic order is undecided, since no order with opposed spins was tried. DFT often gives a metal weak moments that the real one lacks, so this one's may not be real."]}, "run_times": {"this_property": ["r²SCAN single point with electric field gradients, 2 runs (5 atoms, spin-polarised): 51 s (1,600 k-points) and 72 s (3,087 k-points) on 16 vCPUs.", "r²SCAN single point (5 atoms, 864 k-points, spin-polarised): 2.2 min on 4 vCPUs (AMD EPYC).", "Together these used 42 vCPU-minutes."]}}